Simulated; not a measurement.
{"formula": "YSc", "space_group": "Pmma", "property": "Bader charges", "method": {"name": "r²SCAN, with Bader's analysis of an all-electron density by linearised augmented plane waves (LAPW), on the structure that was relaxed by PAW", "program": "The DFT code, after a first analysis in the DFT code", "known_error": "LAPW is used since a first analysis by PAW showed a very flat density between the atoms. There a small change of the density can create, remove or multiply the electrons outside the atoms, and the DFT code warns that even a small error or strain can change an atom's charge by over 1 e. We give no figure for LAPW's own error, and these values are for one functional, one volume and one k-mesh, and for its default basis. A larger basis can still change or remove a faint maximum."}, "notes": ["A Bader charge is not an oxidation state: in a salt it's usually smaller, and in an alloy it also counts how the atoms share the space.", "Our own script averages the atoms' charges, and gives any maximum of the density on a bond between two like atoms of a non-metal or metalloid to those atoms.", "Electrons between the atoms, as in an electride, count as an atom's unless the density has a maximum there.", "The remaining notes are on the crystal's structure and ground state.", "r²SCAN can give a metal moments that are too large, or that the real one lacks, and can choose the wrong order."], "structure": {"cell": {"a": 5.593, "b": 3.48, "c": 6.005}, "sites": [["Y", "2e", 0.25, 0, 0.1746], ["Sc", "2f", 0.25, 0.5, 0.6598]], "relaxed_in": "r²SCAN", "starting_structure": "a calculated one from the Alexandria database"}, "values": {"mean_charges_e": {"Y": 0.52, "Sc": -0.52}, "mean_basin_volumes_Å3": {"Y": 26.6, "Sc": 31.8}}, "ground_state": {"method": "r²SCAN", "program": "dft", "energy_above_hull_meV_per_atom": 30, "magnetic_order": "ferromagnetic"}, "notes_on_the_results": {"notes": ["LAPW finds no maxima of the density that belong to no atom, but a small change of the density could create some.", "A run by PAW on the same build, with a cutoff of 700 eV, has no electrons outside the atoms, and the same charges within 0.01 e.", "The LAPW run was spin-polarised, and its cell of 4 atoms ended with an absolute magnetisation of 2.83 μB, for the first analysis's 2.83.", "The remaining notes are on the crystal's structure and ground state.", "An estimate puts this formula's other structure higher. It rests on a stored DFT result in the DFT code's r²SCAN+rVV10, shifted by a fit to the scale of the DFT code's r²SCAN. Only the shift depends on a structure that a learned potential relaxed."]}, "run_times": {"this_property": ["r²SCAN single point with Bader charges (4 atoms, 1,792 k-points, spin-polarised): 36 s on 16 vCPUs (AMD EPYC).", "r²SCAN all-electron LAPW single point with Bader charges (4 atoms, 1,792 k-points, spin-polarised): 8.4 min on 4 vCPUs (Intel Xeon).", "r²SCAN single point with Bader charges (4 atoms, 1,792 k-points, spin-polarised, 700 eV cutoff): 3.3 min on 4 vCPUs (Intel Xeon).", "Together these used 57 vCPU-minutes."]}}